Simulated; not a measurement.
{"formula": "Sc11Ge10", "space_group": "I4/mmm", "property": "vacancy", "of": {"defect": "Ge vacancy", "site": ["Ge", "8h", 0.3754, 0.3754, 0], "charge": 0}, "method": {"name": "r²SCAN supercell, relaxed in a fixed cell", "program": "dft", "known_error": "In 25 pure metals the vacancy's energy was 0.3 eV from the measured one on average and up to 1.1 eV off; no alloy or metallic compound was checked, and of magnetic compounds only two oxides, whose O vacancies were 0.3 and 0.9 eV too high."}, "notes": ["It is in a supercell of 84 atoms that repeats every 10.3 Å.", "In the compound the chemical potential of Ge is at most its element's, and wherever it is lower, the vacancy costs less by as much.", "An element's sites are numbered in the order in which the structure lists them."], "structure": {"cell": {"a": 10.276, "c": 15.308}, "sites": [["Sc", "4e", 0, 0, 0.3372], ["Sc", "8h", 0.1762, 0.1762, 0], ["Sc", "16n", 0, 0.2521, 0.1895], ["Sc", "16n", 0, 0.3282, 0.3984], ["Ge", "4d", 0, 0.5, 0.25], ["Ge", "4e", 0, 0, 0.1158], ["Ge", "8h", 0.3754, 0.3754, 0], ["Ge", "8i", 0.3564, 0, 0], ["Ge", "16m", 0.2069, 0.2069, 0.3213]], "relaxed_in": "r²SCAN", "starting_structure": "a calculated one from the Materials Project"}, "values": {"formation_energy_with_its_atom_put_in_its_element_eV": 0.63, "the_same_with_no_atom_moved_eV": 0.85, "element_as": "Ge (space group Fd-3m)", "change_of_net_moment_muB": 0.0}, "ground_state": {"method": "r²SCAN", "program": "dft", "energy_above_hull_meV_per_atom": 17, "magnetic_order": "none"}, "notes_on_the_results": {"notes": ["Of the sites that DFT relaxed, the cheapest is Ge3.", "Relaxing moves the nearest atoms: 4 Ge by 0.09 Å inwards on average; 5 Sc by 0.05 Å outwards on average.", "A learned potential (PET-OMat) gave DFT its first guess, and found no other low minimum by pushing the atoms around this vacancy. Further sites were relaxed only with that potential, which puts Ge5, Ge4, Ge1 and Ge2 higher, though it can misrank them."]}, "run_times": {"this_property": ["The learned potential PET-OMat, relaxations of a supercell with a vacancy (83 atoms, 5 defect positions): 38 s on 16 vCPUs (Intel Xeon).", "r²SCAN relaxation in a fixed cell, 2 runs (18 k-points): 2.4 min (84 atoms, 4 steps) and 3.0 min (83 atoms, 5 steps) on 16 vCPUs (AMD EPYC).", "r²SCAN single point, 6 runs: from 12 s (42 atoms, 36 k-points) to 11 min (83 atoms, 18 k-points, spin-polarised) on 16 vCPUs (AMD EPYC), summing to 28 min.", "Together these used 9.1 vCPU-hours.", "Its runs, timed or not, include those on the perfect crystal, but not any shared ones behind its element's energy."]}}